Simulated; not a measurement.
{"formula": "Ca3ZrSi2O9", "space_group": "P2_1/c", "property": "the electronic and static permittivities, Born charges and optical vibrations at Γ", "method": {"name": "the dielectric response, starting from the crystal as relaxed in PBE+D3", "program": "our DFT code", "run_in": "PBE+D3", "as_run": ["Our DFT code calculated the response to a field and the vibrations at Γ by perturbation theory in PBE+D3, for the relaxed crystal."], "by_quantity": ["birefringence: PBE+D3, of the electrons alone, at long wavelengths; in size", "refractive index: PBE+D3, of the electrons alone, at long wavelengths"], "in_general": "Perturbation theory gives the electronic permittivity and, except in most magnets, the Born charges. Where it can't take the ground state's functional, another stands in. Harmonic vibrations give the ions' part. Against measurements, r²SCAN's electronic permittivity was typically 5% off (HSE06's 2%), at worst 31% high or 66% low, and the top frequency 3%. Across 120 crystals, r²SCAN's static permittivity was typically 4% off below 20, and 21% above. Our DFT code gives the electrons' response and force constants. A repeat uses VASP. Our own scripts take slopes where runs give only forces or Berry phases, impose symmetry and sum rules, find the modes, and apply Gonze and Lee's formulas."}, "notes": ["Our DFT code calculated the response to a field and the vibrations at Γ by perturbation theory in PBE+D3, for the relaxed crystal."], "structure": {"cell": {"a": 7.377, "b": 10.202, "c": 10.423, "beta": 91.09}, "sites": [["Ca", "4e", 0.1181, 0.1728, 0.089], ["Ca", "4e", 0.3647, 0.0784, 0.3873], ["Ca", "4e", 0.3735, 0.6954, 0.3997], ["Zr", "4e", 0.1229, 0.5649, 0.1144], ["Si", "4e", 0.1665, 0.6231, 0.6824], ["Si", "4e", 0.4007, 0.1345, 0.8101], ["O", "4e", 0.0845, 0.0056, 0.2528], ["O", "4e", 0.0958, 0.1109, 0.5115], ["O", "4e", 0.1049, 0.7363, 0.2436], ["O", "4e", 0.1414, 0.6191, 0.5289], ["O", "4e", 0.3051, 0.5014, 0.2635], ["O", "4e", 0.3435, 0.6088, 0.0152], ["O", "4e", 0.355, 0.2346, 0.2258], ["O", "4e", 0.3787, 0.1663, 0.9609], ["O", "4e", 0.3834, 0.605, 0.7268]], "relaxed_in": "PBE+D3", "starting_structure": "a measured one from the Crystallography Open Database"}, "values": {"electronic_permittivity": 3.32, "static_permittivity": 12.5, "refractive_index": 1.822, "birefringence": 0.029, "lowest_optical_vibration_at_Γ_in_cm⁻¹": 79, "highest_vibration_at_Γ_without_the_longitudinal_shift_in_cm⁻¹": 1019, "highest_vibration_at_Γ_with_the_longitudinal_shift_in_cm⁻¹": 1061}, "notes_on_the_results": {"notes": ["Electronic permittivity ε∞, with the ions held: 3.27 along b, and from 3.32 to 3.37 in the plane of a and c, with a mean of 3.32. Well below the gap and above the vibrations, the mean gives a refractive index of 1.822, and the birefringence is 0.029.", "Born charges in e, as means over directions, with their range over an element's sites: Ca +2.38 to +2.52, Zr +4.78, Si +3.12, O −2.25 to −1.87.", "Static permittivity, with the ions free and the cell held: 13.0 along b, and from 10.8 to 13.8 in the plane of a and c, with a mean of 12.5. Of the 9.19 that the ions add to the mean, 0.77 comes from the vibration at 232 cm⁻¹ (kinetic energy 48% Ca and 43% O) and 0.74 from that at 87 cm⁻¹ (56% O and 31% Ca). The polar vibrations' mean frequency, weighted by what each adds and taken over inverse squares, is 161 cm⁻¹.", "Optical vibrations at Γ, without the longitudinal shift, run from 79 to 1019 cm⁻¹, and number 177. The lowest one's kinetic energy is 43% O, 33% Ca and 20% Zr, and the highest one's 59% O and 40% Si. With the field that a long polar wave brings, the highest frequency in any direction is 1061 cm⁻¹."]}, "run_times": {"this_calculation": ["Our DFT code, PBE+D3 DFPT Γ-point phonons, permittivity and Born charges with their ground state (60 atoms, 12 k-points, 16-point k-mesh for the field's response in a reduced basis): 60 min on 16 vCPUs (Intel Xeon)."]}}